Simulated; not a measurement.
{"formula": "MgGa2Se4", "space_group": "I-4", "property": "spin–orbit splittings at the band edges", "method": {"name": "r²SCAN with spin–orbit coupling", "program": "dft", "known_error": "In our tests on 11 semiconductors with no atom heavier than tellurium, r²SCAN's split-off energies were typically 5% under the measured ones (in Carrier and Wei, arXiv:cond-mat/0403409), while its gaps are usually too narrow, and its spin splittings have had only one test against measurement (Sakano et al., arXiv:1205.3005)."}, "notes": ["The bands, and so the gap, were made self-consistent with spin–orbit coupling, with no atom moved.", "Coordinates of k are in the reciprocal axes of the conventional cell.", "The remaining notes are on the crystal's structure and ground state.", "The gap in r²SCAN+rVV10 is typically 20 to 30% too narrow, by our tests."], "caution": "The crystal's structure or ground state is in some doubt; see the notes after the results.", "structure": {"cell": {"a": 5.719, "c": 10.741}, "sites": [["Mg", "2a", 0, 0, 0], ["Ga", "2b", 0, 0, 0.5], ["Ga", "2c", 0, 0.5, 0.25], ["Se", "8g", 0.2308, 0.2445, 0.6357]], "relaxed_in": "r²SCAN+rVV10", "starting_structure": "a calculated one, made by putting other elements into a structure from the Materials Project or the Crystallography Open Database and relaxing it with the learned potential PET-OMat"}, "values": {"r²SCAN_gap_without_the_coupling_eV": 2.54, "r²SCAN_gap_with_the_coupling_eV": 2.42, "valence_top_at": "near k = (0.04, 0.02, 0.02)", "conduction_bottom_at": "Γ", "valence_spin_splitting_meV": 32, "valence_spin_splitting_coefficient_α_eV_Å": 0.25, "conduction_spin_splitting_meV": 0, "conduction_spin_splitting_coefficient_α_eV_Å": "under 0.05"}, "measured": ["Measured: band gap 2.96 eV (defect chalcopyrite-like, tetragonal, powder, 300 K, UV-Vis-NIR diffuse reflectance)."], "ground_state": {"method": "r²SCAN+rVV10", "program": "dft", "energy_above_hull_meV_per_atom": 0, "magnetic_order": "none"}, "notes_on_the_results": {"notes": ["Without the coupling, neither edge is a threefold level that lies clear of the other bands, so no split-off energy is given.", "Spins at the valence edge: the band's two branches lie 32 meV apart. The edge lies 0.053 Å⁻¹ from Γ, where time reversal makes them meet, and 5.8 meV higher than the band there. Near Γ they part by 2αk, with a linear coefficient α of 0.25 eV Å across [0 0 1] and next to nothing along it. The spins turn the opposite way to k as k goes round the point, in Dresselhaus's pattern. Their component along any one axis makes up at most 50% of their squared length, with each direction of k weighted by its splitting squared. Rashba's pattern makes up 0% of the spins' squared length, with the same weights.", "Spins at the conduction edge: the band's two branches lie within 1 meV of each other. Near Γ they have no splitting that is linear in k, or one with a coefficient under 0.05 eV Å. The fit gives about 0.026, which is too small to be resolved here.", "The remaining notes are on the crystal's structure and ground state.", "Learned potentials relaxed some other structures of this formula and put them higher, and DFT didn't calculate them, so one may still be lower."]}, "run_times": {"this_property": ["r²SCAN single point, 2 runs (7 atoms): 7 s (4×4×4 k-mesh) and 14 s (245 k-points) on 4 vCPUs (AMD EPYC).", "r²SCAN single point with band energies, 5 runs (7 atoms, 4×4×4 k-mesh): from 8 s (bands at 15 k-points) to 14 s (bands at 62 k-points) on 4 vCPUs (AMD EPYC), summing to 53 s.", "r²SCAN+SOC single point with band energies (7 atoms, 4×4×4 k-mesh, with a search for the band edges over many further k-points): 15 s on 16 vCPUs (AMD EPYC).", "Together these used 8.9 vCPU-minutes."]}}